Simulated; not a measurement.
{"series": "Cs through openings in monolayer 1H-TaS₂", "what_changes": "the opening", "about": "These values are gathered from the members' own records, and the series may have further members that aren't given here. A pair of members is compared in the methods that have both. The methods disagree on it if two put it in opposite orders, each by more than any stated margin, and it's otherwise too close to tell if one is within that margin. Signs are counted likewise. A percentage is null where the mean size is within the margin. Agreement between methods doesn't show that they're right.", "quantities": [{"quantity": "the barrier for one neutral atom to pass through, from where it lands on the upper face (0 where it falls into the opening; a low one can hide a deep trap, as it leaves out the energy to get away), in eV", "methods_and_checks": ["Plane-wave PAW DFT in our DFT code, on a neutral, free-standing sheet. r²SCAN+rVV10 (in TaS₂ and NbS₂, rev-vdW-DF2) relaxed the minima and paths, which the learned potential PET-MAD-S 1.6 proposed, and the other functionals are single points at its structures. The barriers are unchecked, as we found no measured one for a metal's passage through a known opening. Against related measurements, mostly on supported sheets or bulk crystals, r²SCAN+rVV10 missed two of our marks. Taking a top under the free atom's energy plus 0.3 eV as passable, it gave 4 of 5 reported outcomes (3 of them inferred with DFT's help), but not the only one that was blocked, Au at bilayer silica. For K on graphene it gave a binding 46% (0.46 eV) stronger, and a height just over 7% lower, than those on graphite, against marks of 25% and 7%. It met our marks on 6 bond lengths in graphene's holes (1.2% off on average; 4 are EXAFS fits of N-doped carbon powders) and on adatoms' sites and magnetism (5 of 6 right, but not Co's site). The search can miss a lower path or minimum. A second one, with other random starts and twice the effort, moved 5 of 58 random cases' barriers by over 0.1 eV: one down by 0.4 eV (53%), and four up by 8 to 14%. Another learned potential led DFT to a barrier over 0.1 eV lower in 2 of 27 (by 4 to 5%), and to such a deeper minimum in 1 of 28 (by 7% of its binding). Cells about twice as large moved 10 barriers by 0.05 eV on average (1.5% of their mean, but 45% of the smallest), and their binding energies by up to 7%, though the cases that depend most on the k-mesh weren't among them. In 4 cases VASP, on the same structures, differed by up to 0.02 eV in the barrier (at most 8%) and up to 0.13 eV in the binding energy (29% of that one)."], "members": [{"member": "O in place of one S of the upper face", "rev-vdW-DF2": 8.82, "r²SCAN+rVV10": 9.26, "RPBE": 8.66}, {"member": "no defect", "rev-vdW-DF2": 12.14, "r²SCAN+rVV10": 13.02, "RPBE": 12.94}, {"member": "one S vacancy in the upper face", "rev-vdW-DF2": 8.37, "r²SCAN+rVV10": 8.8, "RPBE": 8.69}, {"member": "one Ta vacancy", "rev-vdW-DF2": 4.74, "r²SCAN+rVV10": 5.14, "RPBE": 5.34}, {"member": "two S vacancies, one in each face and as close as they can be", "rev-vdW-DF2": 5.18, "r²SCAN+rVV10": 5.26, "RPBE": 5.64}], "agreement": {"margin": 0.1, "all methods": {"on_each_member's_sign": {"agree": 5, "disagree": 0}, "on_each_pair's_order": {"agree": 9, "disagree": 0, "too_close_to_tell": 1}}, "r²SCAN+rVV10 against rev-vdW-DF2": {"on_each_member's_sign": {"agree": 5, "disagree": 0}, "on_each_pair's_order": {"agree": 10, "disagree": 0}, "mean_difference": 0.446, "mean_absolute_difference_as_percent_of_the_mean_size": 5.7, "mean_absolute_difference_in_changes_between_members_as_percent_of_their_mean_size": 8.9}, "RPBE against rev-vdW-DF2": {"on_each_member's_sign": {"agree": 5, "disagree": 0}, "on_each_pair's_order": {"agree": 9, "disagree": 0, "too_close_to_tell": 1}, "mean_difference": 0.404, "mean_absolute_difference_as_percent_of_the_mean_size": 6.0, "mean_absolute_difference_in_changes_between_members_as_percent_of_their_mean_size": 11.9}}}, {"quantity": "the atom's binding energy in the deepest minimum that was found at the opening with the sheet's atoms in their places, from the free atom (positive where it binds), in eV", "methods_and_checks": ["Plane-wave PAW DFT in our DFT code, on a neutral, free-standing sheet. r²SCAN+rVV10 (in TaS₂ and NbS₂, rev-vdW-DF2) relaxed the minima and paths, which the learned potential PET-MAD-S 1.6 proposed, and the other functionals are single points at its structures. The barriers are unchecked, as we found no measured one for a metal's passage through a known opening. Against related measurements, mostly on supported sheets or bulk crystals, r²SCAN+rVV10 missed two of our marks. Taking a top under the free atom's energy plus 0.3 eV as passable, it gave 4 of 5 reported outcomes (3 of them inferred with DFT's help), but not the only one that was blocked, Au at bilayer silica. For K on graphene it gave a binding 46% (0.46 eV) stronger, and a height just over 7% lower, than those on graphite, against marks of 25% and 7%. It met our marks on 6 bond lengths in graphene's holes (1.2% off on average; 4 are EXAFS fits of N-doped carbon powders) and on adatoms' sites and magnetism (5 of 6 right, but not Co's site). The search can miss a lower path or minimum. A second one, with other random starts and twice the effort, moved 5 of 58 random cases' barriers by over 0.1 eV: one down by 0.4 eV (53%), and four up by 8 to 14%. Another learned potential led DFT to a barrier over 0.1 eV lower in 2 of 27 (by 4 to 5%), and to such a deeper minimum in 1 of 28 (by 7% of its binding). Cells about twice as large moved 10 barriers by 0.05 eV on average (1.5% of their mean, but 45% of the smallest), and their binding energies by up to 7%, though the cases that depend most on the k-mesh weren't among them. In 4 cases VASP, on the same structures, differed by up to 0.02 eV in the barrier (at most 8%) and up to 0.13 eV in the binding energy (29% of that one)."], "members": [{"member": "O in place of one S of the upper face", "rev-vdW-DF2": 3.93, "r²SCAN+rVV10": 4.17, "RPBE": 3.38}, {"member": "no defect", "rev-vdW-DF2": 3.61, "r²SCAN+rVV10": 3.72, "RPBE": 3.13}, {"member": "one S vacancy in the upper face", "note": "In rev-vdW-DF2 a minimum away from the opening lies 0.08 eV deeper.", "rev-vdW-DF2": 3.37, "r²SCAN+rVV10": 3.64, "RPBE": 2.86}, {"member": "one Ta vacancy", "rev-vdW-DF2": 3.6, "r²SCAN+rVV10": 3.97, "RPBE": 3.29}, {"member": "two S vacancies, one in each face and as close as they can be", "rev-vdW-DF2": 3.43, "r²SCAN+rVV10": 3.71, "RPBE": 2.96}], "agreement": {"margin": 0.1, "all methods": {"on_each_member's_sign": {"agree": 5, "disagree": 0}, "on_each_pair's_order": {"agree": 5, "disagree": 0, "too_close_to_tell": 5}}, "r²SCAN+rVV10 against rev-vdW-DF2": {"on_each_member's_sign": {"agree": 5, "disagree": 0}, "on_each_pair's_order": {"agree": 6, "disagree": 0, "too_close_to_tell": 4}, "mean_difference": 0.254, "mean_absolute_difference_as_percent_of_the_mean_size": 7.1, "mean_absolute_difference_in_changes_between_members_as_percent_of_their_mean_size": 43.1}, "RPBE against rev-vdW-DF2": {"on_each_member's_sign": {"agree": 5, "disagree": 0}, "on_each_pair's_order": {"agree": 7, "disagree": 0, "too_close_to_tell": 3}, "mean_difference": -0.464, "mean_absolute_difference_as_percent_of_the_mean_size": 12.9, "mean_absolute_difference_in_changes_between_members_as_percent_of_their_mean_size": 40.0}}}]}